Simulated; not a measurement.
{"formula": "MgZnSeS", "space_group": "R3m", "property": "point defect", "of": {"defect": "Sm on Zn's site"}, "method": {"name": "HSE06 supercell at one k-point, with the atoms held where r²SCAN left them after a search in PBEsol, and corrected for its size, with the 4f electrons of Sm held in the core, as many as Sm³⁺ has", "program": "VASP 6.6.1, with our DFT code for the band gap and the permittivities, and pydefect 0.10.1 for the correction", "known_error": "This sort of defect wasn't checked systematically, but donors' levels deeper than 0.1 eV were 0.3 eV from measured ones on average, and anion vacancies' 0.5 eV; any level at which the 4f shell of Sm gains or loses an electron is missing, and so is any charge that needs one."}, "notes": ["Charges from +1 to −3 were calculated, in a supercell of 48 atoms whose images lie 10.6 Å apart. There, at one mean-value k-point, away from Γ, VASP relaxed 21 defect structures with PBEsol, and then, with r²SCAN, the best at each charge that the defect held. A relaxation stops, often at its first step in the second functional, once it is predicted to gain under 4 meV more in the first or 8 meV in the second, and that gain is counted. One that runs out of steps may have up to 50 meV left. The size correction (after Kumagai and Oba) uses a static permittivity of 7.6 to 7.9 by axis.", "The 4f electrons of Sm are held in the core, so any band edge, level or trapping that they would bring is left out.", "Only the nearest neighbours are listed, so longer bonds may be left out.", "The remaining notes are on the crystal's structure and ground state.", "The gap in r²SCAN is typically 20 to 30% too narrow, by our tests."], "caution": "Some of these results are doubtful; see the notes after them.", "structure": {"cell": {"a": 4.011, "c": 19.619}, "sites": [["Mg", "3a", 0, 0, 0], ["Zn", "3a", 0, 0, 0.4923], ["Se", "3a", 0, 0, 0.8683], ["S", "3a", 0, 0, 0.3731]], "relaxed_in": "r²SCAN", "starting_structure": "a calculated one from the Alexandria database"}, "values": {"host_band_gap_eV": 3.02, "stable_charges": [1, 0], "transition_levels": [{"charges": "+1/0", "above_valence_band_eV": 2.98, "below_conduction_band_eV": 0.04, "kind": "shallow donor"}]}, "ground_state": {"method": "r²SCAN", "program": "our DFT code", "energy_above_hull_meV_per_atom": 26, "magnetic_order": "none"}, "notes_on_the_results": {"notes": ["VASP then ran HSE06 on four of the defect's structures and on the perfect cell, with the atoms held. Those are the states that were stable in r²SCAN or might become so, and the hybrid hasn't tested any other charge. The valence-band top is the perfect cell's highest level, moved by r²SCAN's step from its k-point to the true top, and the gap of 3.0 eV is HSE06's by our DFT code.", "As the Fermi level rises through the gap, the defect's charge goes from +1 to 0. (+1/0) is shallow: no deeper state of its electron was found, and a hydrogen-like model with a calculated band mass of 0.19 free-electron masses binds it by roughly 0.042 eV. No negative state was found to be stable in the gap (though −1 misses by only 0.02 eV).", "Counting from the valence-band top, the study from r²SCAN's energies, in the same gap, has (+1/−1) at 2.93 eV.", "At a charge of +1, it has 1 S at 2.64 Å and 3 Se at 2.75 Å, where Zn had 1 S at 2.34 Å and 3 Se at 2.46 Å.", "A shallow level's depth isn't the hybrid's own, since the model takes its mass and permittivity from the study in r²SCAN. HSE06 often makes so wide a gap too narrow, by a few tenths of an eV or, in the widest, by over 2 eV, so levels may lie further from one edge or both than is given, and one just inside the true gap may be missed."]}, "run_times": {"this_property": ["Our DFT code, r²SCAN single point (4 atoms, 108 k-points): 4 s on 4 vCPUs (AMD EPYC).", "Our DFT code, HSE06 single point (4 atoms, 108 k-points): 11 s on 16 vCPUs (AMD EPYC).", "Our DFT code, r²SCAN single point with band energies (4 atoms, 196 k-points, bands at 4 k-points): 5 s on 4 vCPUs (AMD EPYC).", "Our DFT code, r²SCAN DFPT Γ-point phonons, permittivity and Born charges with their ground state (4 atoms, 196 k-points, further k-points of its own for the field's response): 27 s on 4 vCPUs (AMD EPYC).", "pydefect, finite-size charge corrections, 30 runs: 2 to 5 s each on 4 vCPUs (AMD EPYC), summing to 80 s.", "Its runs, timed or not, include those on the perfect crystal, and the semilocal search for the defect's structures."]}}